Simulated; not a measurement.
{"formula": "ZnBeSe2", "space_group": "I-42d", "property": "quasiparticle band gap", "method": {"name": "G₀W₀ from r²SCAN, without phonons or spin–orbit coupling, but for the values that name the coupling", "program": "dft", "known_error": "In our tests on 44 semiconductors without heavy atoms, none an oxide, G₀W₀ from r²SCAN missed the measured band gap by 0.15 eV on average, and was more often too wide."}, "notes": ["For the gap with spin–orbit coupling, each band edge is moved as the coupling moves it in r²SCAN.", "Excitons absorb light below this gap: by some tens of meV in a covalent semiconductor, by up to several tenths of an eV in an oxide, and by 1 to 4 eV where molecular ions or separate groups, such as NO₂⁻ or VO₄³⁻, hold them.", "The DFT code gives the quasiparticle levels, and our own scripts extrapolate them in plane waves and k-points and interpolate them onto a denser mesh of k-points."], "structure": {"cell": {"a": 5.434, "c": 10.711}, "sites": [["Zn", "4a", 0, 0, 0], ["Be", "4b", 0, 0, 0.5], ["Se", "8d", 0.2815, 0.25, 0.125]], "relaxed_in": "r²SCAN", "starting_structure": "a calculated one, made by putting other elements into a structure from the Materials Project or the Crystallography Open Database and relaxing it with the learned potential PET-OMat"}, "values": {"band_gap_eV": 4.08, "gap_type": "direct", "valence_top_at": "Γ", "conduction_bottom_at": "Γ", "least_direct_gap_eV": 4.08, "numerical_error_eV": 0.05, "quasiparticle_weight_at_valence_top": 0.8, "quasiparticle_weight_at_conduction_bottom": 0.82, "gap_between_the_same_states_in_r²SCAN_eV": 3.15, "gap_between_the_same_states_with_bare_exchange_eV": 9.7, "band_gap_with_spin_orbit_eV": 3.96, "least_direct_gap_with_spin_orbit_eV": 3.96}, "ground_state": {"method": "r²SCAN", "program": "dft", "energy_above_hull_meV_per_atom": 10, "band_gap_eV": 3.15, "magnetic_order": "none"}, "notes_on_the_results": {"notes": ["On 108 k-points, with the screening and the empty bands cut off at 100 eV, G₀W₀'s gap is an unconverged 4.07 eV. Extrapolating the mesh, from 32 and 108 points, changes that by 0.00 eV. Extrapolating the basis, by runs with harder PAW files and cutoffs of up to 260 eV on a coarser mesh, and by a remainder that is fitted to higher cutoffs in small cells, changes it by +0.01 eV. The numerical error is about ±0.05 eV, mostly from the basis."]}, "run_times": {"this_property": ["G₀W₀@r²SCAN quasiparticle energies with their ground state, 6 runs (8 atoms): from 8 s (4 k-points, 405 bands, 100 eV screening cutoff) to 50 s (4 k-points, 1,562 bands, 260 eV screening cutoff) on 4 vCPUs (AMD EPYC), summing to 2.3 min.", "G₀W₀@r²SCAN quasiparticle energies with their ground state (8 atoms, 108 k-points, 405 bands, 100 eV screening cutoff): 44 s on 16 vCPUs (AMD EPYC).", "r²SCAN single point with band energies (8 atoms, 75 k-points, bands at 22 k-points): 5 s on 4 vCPUs (AMD EPYC 9R45).", "r²SCAN+SOC single point with band energies (8 atoms, 75 k-points, with a search for the band edges over many further k-points): 10 s on 16 vCPUs (AMD EPYC).", "Together these used 24 vCPU-minutes."]}}